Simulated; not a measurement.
{"formula": "Ba5Nb2O10", "space_group": "Cmc2_1", "property": "infrared spectrum", "method": {"name": "r²SCAN, from the harmonic vibrations at Γ and the Born charges", "program": "dft", "known_error": "In our tests of r²SCAN on 200 measured infrared and Raman lines of 41 crystals, half of the frequencies were within 1.6% and nine in ten within 7%, soft ones worst, but no intensity was compared with a measurement."}, "notes": ["By symmetry, the optical modes are 20A2, seen in Raman spectra alone; and 30A1 + 19B1 + 30B2, seen in both Raman and infrared spectra.", "Only a few kinds of bond are examined in naming a mode's motion, so it may also stretch others.", "The lines are at their harmonic, transverse frequencies, and a negative one is imaginary. Stability away from Γ wasn't calculated. Intensities are areas, averaged over directions and for a mole of the formula as it's written. A relative one has the largest as 100, and is null where symmetry forbids the line. Brackets give the direction of the field that is absorbed. Only the main shares of the kinetic energy are given.", "The remaining notes are on the crystal's structure and ground state.", "In a wide-gap oxide of Ti, V, Nb, Ta, Mo or W, the gap in r²SCAN is typically 0 to 15% below the measured edge of absorption, by our tests."], "caution": "Some of these results are doubtful; see the notes after them.", "structure": {"cell": {"a": 6.045, "b": 10.603, "c": 18.197}, "sites": [["Ba", "4a", 0, 0.0038, 0], ["Ba", "4a", 0, 0.0047, 0.2302], ["Ba", "4a", 0, 0.3111, 0.3874], ["Ba", "4a", 0, 0.3245, 0.6139], ["Ba", "4a", 0, 0.3477, 0.8425], ["Nb", "4a", 0, 0.3356, 0.0355], ["Nb", "4a", 0, 0.3407, 0.1967], ["O", "4a", 0, 0.071, 0.366], ["O", "4a", 0, 0.193, 0.1272], ["O", "4a", 0, 0.4769, 0.9734], ["O", "4a", 0, 0.4874, 0.7332], ["O", "8b", 0.2218, 0.407, 0.1109], ["O", "8b", 0.2289, 0.2373, 0.9904], ["O", "8b", 0.2398, 0.2847, 0.2549]], "relaxed_in": "r²SCAN", "starting_structure": "a calculated one from the Alexandria database"}, "values": {"infrared_active_lines": 79, "strongest_line_cm-1": null, "as_calculated_for_the_unstable_structure": {"strongest_line_cm-1": 282, "its_intensity_km_per_mol": 2227, "total_intensity_km_per_mol": 15659, "highest_polar_longitudinal_frequency_cm-1": 790, "lines": [{"frequency_cm-1": -77, "symmetry": "A2", "relative_intensity": null, "raman_active": true, "kinetic_energy": "O 61%, Ba 37%"}, {"frequency_cm-1": -72, "symmetry": "B1 (∥ a)", "relative_intensity": 15, "raman_active": true, "kinetic_energy": "O 59%, Ba 40%"}, {"frequency_cm-1": -16, "symmetry": "A2", "relative_intensity": null, "raman_active": true, "kinetic_energy": "O 83%, Ba 15%"}, {"frequency_cm-1": -10, "symmetry": "B1 (∥ a)", "relative_intensity": 5, "raman_active": true, "kinetic_energy": "O 92%"}, {"frequency_cm-1": 39, "symmetry": "A1 (∥ c)", "relative_intensity": 0, "raman_active": true, "kinetic_energy": "Ba 69%, Nb 16%"}, {"frequency_cm-1": 39, "symmetry": "A2", "relative_intensity": null, "raman_active": true, "kinetic_energy": "Ba 60%, O 24%, Nb 16%"}, {"frequency_cm-1": 45, "symmetry": "A1 (∥ c)", "relative_intensity": 0, "raman_active": true, "kinetic_energy": "Ba 77%"}, {"frequency_cm-1": 52, "symmetry": "A2", "relative_intensity": null, "raman_active": true, "kinetic_energy": "Ba 59%, O 24%, Nb 16%"}, {"frequency_cm-1": 53, "symmetry": "B2 (∥ b)", "relative_intensity": 2, "raman_active": true, "kinetic_energy": "Ba 88%"}, {"frequency_cm-1": 65, "symmetry": "B1 (∥ a)", "relative_intensity": 0, "raman_active": true, "kinetic_energy": "O 61%, Ba 35%"}, {"frequency_cm-1": 65, "symmetry": "B2 (∥ b)", "relative_intensity": 1, "raman_active": true, "kinetic_energy": "Ba 96%"}, {"frequency_cm-1": 70, "symmetry": "A1 (∥ c)", "relative_intensity": 0, "raman_active": true, "kinetic_energy": "Ba 72%"}, {"frequency_cm-1": 74, "symmetry": "B1 (∥ a)", "relative_intensity": 0, "raman_active": true, "kinetic_energy": "Ba 77%"}, {"frequency_cm-1": 75, "symmetry": "B2 (∥ b)", "relative_intensity": 0, "raman_active": true, "kinetic_energy": "Ba 73%, Nb 20%"}, {"frequency_cm-1": 79, "symmetry": "A1 (∥ c)", "relative_intensity": 1, "raman_active": true, "kinetic_energy": "Ba 66%, O 31%"}, {"frequency_cm-1": 80, "symmetry": "A2", "relative_intensity": null, "raman_active": true, "kinetic_energy": "Ba 57%, O 42%"}, {"frequency_cm-1": 85, "symmetry": "B1 (∥ a)", "relative_intensity": 8, "raman_active": true, "kinetic_energy": "Ba 57%, O 35%"}, {"frequency_cm-1": 88, "symmetry": "A1 (∥ c)", "relative_intensity": 0, "raman_active": true, "kinetic_energy": "Ba 87%"}, {"frequency_cm-1": 89, "symmetry": "A2", "relative_intensity": null, "raman_active": true, "kinetic_energy": "Ba 73%, O 20%"}, {"frequency_cm-1": 90, "symmetry": "B2 (∥ b)", "relative_intensity": 0, "raman_active": true, "kinetic_energy": "Ba 92%"}, {"frequency_cm-1": 92, "symmetry": "B2 (∥ b)", "relative_intensity": 1, "raman_active": true, "kinetic_energy": "Ba 88%"}, {"frequency_cm-1": 94, "symmetry": "A1 (∥ c)", "relative_intensity": 0, "raman_active": true, "kinetic_energy": "Ba 87%"}, {"frequency_cm-1": 99, "symmetry": "A1 (∥ c)", "relative_intensity": 0, "raman_active": true, "kinetic_energy": "Ba 93%"}, {"frequency_cm-1": 105, "symmetry": "B1 (∥ a)", "relative_intensity": 5, "raman_active": true, "kinetic_energy": "Ba 90%"}, {"frequency_cm-1": 107, "symmetry": "B2 (∥ b)", "relative_intensity": 0, "raman_active": true, "kinetic_energy": "Ba 93%"}, {"frequency_cm-1": 108, "symmetry": "A2", "relative_intensity": null, "raman_active": true, "kinetic_energy": "Ba 78%, O 20%"}, {"frequency_cm-1": 112, "symmetry": "A2", "relative_intensity": null, "raman_active": true, "kinetic_energy": "O 52%, Ba 34%"}, {"frequency_cm-1": 113, "symmetry": "A1 (∥ c)", "relative_intensity": 0, "raman_active": true, "kinetic_energy": "Ba 94%"}, {"frequency_cm-1": 113, "symmetry": "B2 (∥ b)", "relative_intensity": 0, "raman_active": true, "kinetic_energy": "Ba 65%, O 23%"}, {"frequency_cm-1": 115, "symmetry": "B2 (∥ b)", "relative_intensity": 20, "raman_active": true, "kinetic_energy": "Ba 61%, O 24%, Nb 15%"}, {"frequency_cm-1": 115, "symmetry": "B1 (∥ a)", "relative_intensity": 20, "raman_active": true, "kinetic_energy": "O 49%, Ba 35%, Nb 15%"}, {"frequency_cm-1": 119, "symmetry": "B2 (∥ b)", "relative_intensity": 9, "raman_active": true, "kinetic_energy": "Ba 76%, O 19%"}, {"frequency_cm-1": 120, "symmetry": "A1 (∥ c)", "relative_intensity": 0, "raman_active": true, "kinetic_energy": "Ba 80%"}, {"frequency_cm-1": 123, "symmetry": "B2 (∥ b)", "relative_intensity": 6, "raman_active": true, "kinetic_energy": "Ba 58%, O 27%, Nb 15%"}, {"frequency_cm-1": 125, "symmetry": "A1 (∥ c)", "relative_intensity": 0, "raman_active": true, "kinetic_energy": "Ba 51%, O 27%, Nb 22%"}, {"frequency_cm-1": 125, "symmetry": "A1 (∥ c)", "relative_intensity": 0, "raman_active": true, "kinetic_energy": "Ba 74%, O 17%"}, {"frequency_cm-1": 127, "symmetry": "B1 (∥ a)", "relative_intensity": 0, "raman_active": true, "kinetic_energy": "O 62%, Ba 35%"}, {"frequency_cm-1": 127, "symmetry": "A2", "relative_intensity": null, "raman_active": true, "kinetic_energy": "O 83%, Ba 16%"}, {"frequency_cm-1": 129, "symmetry": "B2 (∥ b)", "relative_intensity": 0, "raman_active": true, "kinetic_energy": "Ba 90%"}, {"frequency_cm-1": 136, "symmetry": "B1 (∥ a)", "relative_intensity": 0, "raman_active": true, "kinetic_energy": "O 62%, Ba 28%"}, {"frequency_cm-1": 139, "symmetry": "A2", "relative_intensity": null, "raman_active": true, "kinetic_energy": "Ba 47%, O 45%"}, {"frequency_cm-1": 147, "symmetry": "B2 (∥ b)", "relative_intensity": 2, "raman_active": true, "kinetic_energy": "Nb 67%, O 22%"}, {"frequency_cm-1": 164, "symmetry": "A1 (∥ c)", "relative_intensity": 46, "raman_active": true, "kinetic_energy": "Ba 53%, O 31%, Nb 16%"}, {"frequency_cm-1": 165, "symmetry": "A2", "relative_intensity": null, "raman_active": true, "kinetic_energy": "O 57%, Nb 35%"}, {"frequency_cm-1": 167, "symmetry": "B1 (∥ a)", "relative_intensity": 0, "raman_active": true, "kinetic_energy": "O 70%, Nb 22%"}, {"frequency_cm-1": 173, "symmetry": "A2", "relative_intensity": null, "raman_active": true, "kinetic_energy": "O 87%"}, {"frequency_cm-1": 178, "symmetry": "B1 (∥ a)", "relative_intensity": 1, "raman_active": true, "kinetic_energy": "O 91%"}, {"frequency_cm-1": 185, "symmetry": "B2 (∥ b)", "relative_intensity": 0, "raman_active": true, "kinetic_energy": "O 79%"}, {"frequency_cm-1": 189, "symmetry": "A1 (∥ c)", "relative_intensity": 0, "raman_active": true, "kinetic_energy": "O 81%"}, {"frequency_cm-1": 192, "symmetry": "A2", "relative_intensity": null, "raman_active": true, "kinetic_energy": "O 75%, Nb 23%"}, {"frequency_cm-1": 193, "symmetry": "B1 (∥ a)", "relative_intensity": 1, "raman_active": true, "kinetic_energy": "O 60%, Nb 29%"}, {"frequency_cm-1": 198, "symmetry": "A1 (∥ c)", "relative_intensity": 0, "raman_active": true, "kinetic_energy": "O 51%, Nb 41%"}, {"frequency_cm-1": 201, "symmetry": "B2 (∥ b)", "relative_intensity": 0, "raman_active": true, "kinetic_energy": "O 49%, Nb 42%"}, {"frequency_cm-1": 238, "symmetry": "B2 (∥ b)", "relative_intensity": 18, "raman_active": true, "kinetic_energy": "O 96%"}, {"frequency_cm-1": 240, "symmetry": "A1 (∥ c)", "relative_intensity": 0, "raman_active": true, "kinetic_energy": "O 96%"}, {"frequency_cm-1": 282, "symmetry": "A1 (∥ c)", "relative_intensity": 100, "raman_active": true, "kinetic_energy": "O 65%, Nb 31%"}, {"frequency_cm-1": 284, "symmetry": "B1 (∥ a)", "relative_intensity": 0, "raman_active": true, "kinetic_energy": "O 97%"}, {"frequency_cm-1": 289, "symmetry": "A2", "relative_intensity": null, "raman_active": true, "kinetic_energy": "O 98%"}, {"frequency_cm-1": 293, "symmetry": "B2 (∥ b)", "relative_intensity": 0, "raman_active": true, "kinetic_energy": "O 48%, Nb 46%"}, {"frequency_cm-1": 294, "symmetry": "A1 (∥ c)", "relative_intensity": 12, "raman_active": true, "kinetic_energy": "Nb 59%, O 39%"}, {"frequency_cm-1": 295, "symmetry": "A2", "relative_intensity": null, "raman_active": true, "kinetic_energy": "O 90%"}, {"frequency_cm-1": 298, "symmetry": "B1 (∥ a)", "relative_intensity": 1, "raman_active": true, "kinetic_energy": "O 91%"}, {"frequency_cm-1": 312, "symmetry": "B2 (∥ b)", "relative_intensity": 2, "raman_active": true, "kinetic_energy": "O 93%"}, {"frequency_cm-1": 318, "symmetry": "A1 (∥ c)", "relative_intensity": 7, "raman_active": true, "kinetic_energy": "O 87%"}, {"frequency_cm-1": 322, "symmetry": "A1 (∥ c)", "relative_intensity": 4, "raman_active": true, "kinetic_energy": "O 94%"}, {"frequency_cm-1": 326, "symmetry": "B2 (∥ b)", "relative_intensity": 1, "raman_active": true, "kinetic_energy": "O 92%"}, {"frequency_cm-1": 339, "symmetry": "A1 (∥ c)", "relative_intensity": 0, "raman_active": true, "kinetic_energy": "O 89%"}, {"frequency_cm-1": 342, "symmetry": "B1 (∥ a)", "relative_intensity": 31, "raman_active": true, "kinetic_energy": "O 66%, Nb 32%"}, {"frequency_cm-1": 342, "symmetry": "A2", "relative_intensity": null, "raman_active": true, "kinetic_energy": "O 66%, Nb 32%"}, {"frequency_cm-1": 346, "symmetry": "B2 (∥ b)", "relative_intensity": 24, "raman_active": true, "kinetic_energy": "O 75%, Nb 24%"}, {"frequency_cm-1": 354, "symmetry": "A1 (∥ c)", "relative_intensity": 4, "raman_active": true, "kinetic_energy": "O 81%, Nb 18%"}, {"frequency_cm-1": 362, "symmetry": "B2 (∥ b)", "relative_intensity": 1, "raman_active": true, "kinetic_energy": "O 70%, Nb 27%"}, {"frequency_cm-1": 379, "symmetry": "B2 (∥ b)", "relative_intensity": 2, "raman_active": true, "kinetic_energy": "O 91%"}, {"frequency_cm-1": 387, "symmetry": "A1 (∥ c)", "relative_intensity": 0, "raman_active": true, "kinetic_energy": "O 84%"}, {"frequency_cm-1": 410, "symmetry": "B1 (∥ a)", "relative_intensity": 1, "raman_active": true, "kinetic_energy": "O 99%"}, {"frequency_cm-1": 410, "symmetry": "A2", "relative_intensity": null, "raman_active": true, "kinetic_energy": "O 99%"}, {"frequency_cm-1": 413, "symmetry": "B2 (∥ b)", "relative_intensity": 0, "raman_active": true, "kinetic_energy": "O 96%"}, {"frequency_cm-1": 419, "symmetry": "A1 (∥ c)", "relative_intensity": 0, "raman_active": true, "kinetic_energy": "O 96%"}, {"frequency_cm-1": 420, "symmetry": "B2 (∥ b)", "relative_intensity": 2, "raman_active": true, "kinetic_energy": "O 93%"}, {"frequency_cm-1": 449, "symmetry": "A1 (∥ c)", "relative_intensity": 0, "raman_active": true, "kinetic_energy": "O 97%", "motion": "stretches Nb–O"}, {"frequency_cm-1": 450, "symmetry": "B2 (∥ b)", "relative_intensity": 10, "raman_active": true, "kinetic_energy": "O 97%", "motion": "stretches Nb–O"}, {"frequency_cm-1": 451, "symmetry": "B1 (∥ a)", "relative_intensity": 14, "raman_active": true, "kinetic_energy": "O 97%", "motion": "stretches Nb–O"}, {"frequency_cm-1": 451, "symmetry": "A2", "relative_intensity": null, "raman_active": true, "kinetic_energy": "O 97%", "motion": "stretches Nb–O"}, {"frequency_cm-1": 530, "symmetry": "A1 (∥ c)", "relative_intensity": 52, "raman_active": true, "kinetic_energy": "O 86%", "motion": "stretches Nb–O"}, {"frequency_cm-1": 561, "symmetry": "B2 (∥ b)", "relative_intensity": 38, "raman_active": true, "kinetic_energy": "O 91%", "motion": "stretches Nb–O"}, {"frequency_cm-1": 564, "symmetry": "A1 (∥ c)", "relative_intensity": 4, "raman_active": true, "kinetic_energy": "O 92%", "motion": "stretches Nb–O"}, {"frequency_cm-1": 579, "symmetry": "B2 (∥ b)", "relative_intensity": 34, "raman_active": true, "kinetic_energy": "O 90%", "motion": "stretches Nb–O"}, {"frequency_cm-1": 581, "symmetry": "B1 (∥ a)", "relative_intensity": 39, "raman_active": true, "kinetic_energy": "O 91%", "motion": "stretches Nb–O"}, {"frequency_cm-1": 582, "symmetry": "A2", "relative_intensity": null, "raman_active": true, "kinetic_energy": "O 90%", "motion": "stretches Nb–O"}, {"frequency_cm-1": 588, "symmetry": "A1 (∥ c)", "relative_intensity": 7, "raman_active": true, "kinetic_energy": "O 90%", "motion": "stretches Nb–O"}, {"frequency_cm-1": 614, "symmetry": "A2", "relative_intensity": null, "raman_active": true, "kinetic_energy": "O 86%", "motion": "stretches Nb–O"}, {"frequency_cm-1": 615, "symmetry": "B1 (∥ a)", "relative_intensity": 69, "raman_active": true, "kinetic_energy": "O 85%", "motion": "stretches Nb–O"}, {"frequency_cm-1": 619, "symmetry": "B2 (∥ b)", "relative_intensity": 10, "raman_active": true, "kinetic_energy": "O 85%", "motion": "stretches Nb–O"}, {"frequency_cm-1": 632, "symmetry": "A1 (∥ c)", "relative_intensity": 2, "raman_active": true, "kinetic_energy": "O 85%", "motion": "stretches Nb–O"}, {"frequency_cm-1": 638, "symmetry": "B2 (∥ b)", "relative_intensity": 31, "raman_active": true, "kinetic_energy": "O 86%", "motion": "stretches Nb–O"}, {"frequency_cm-1": 745, "symmetry": "A1 (∥ c)", "relative_intensity": 27, "raman_active": true, "kinetic_energy": "O 99%", "motion": "stretches Nb–O"}, {"frequency_cm-1": 774, "symmetry": "B2 (∥ b)", "relative_intensity": 0, "raman_active": true, "kinetic_energy": "O 95%", "motion": "stretches Nb–O"}, {"frequency_cm-1": 788, "symmetry": "A1 (∥ c)", "relative_intensity": 0, "raman_active": true, "kinetic_energy": "O 94%", "motion": "stretches Nb–O"}, {"frequency_cm-1": 790, "symmetry": "B2 (∥ b)", "relative_intensity": 0, "raman_active": true, "kinetic_energy": "O 94%", "motion": "stretches Nb–O"}]}}, "ground_state": {"method": "r²SCAN", "program": "dft", "energy_above_hull_meV_per_atom": 17, "magnetic_order": "none"}, "notes_on_the_results": {"notes": ["No line or strength counts as a value, since the structure is unstable.", "The Born charges, as means over directions and each element's atoms, are 2.83 for Ba, 5.33 for Nb and −2.48 for O. A line's dipole needn't follow from the mean Born charges, since their principal values run from 2.10 to 3.80 for Ba and from −4.25 to −1.48 for O.", "An imaginary frequency means that in r²SCAN the crystal would distort along that vibration. Moving the atoms along the vibration at 77i cm⁻¹ would lower the space group to P2_1."]}, "run_times": {"this_property": ["r²SCAN DFPT Γ-point phonons, permittivity and Born charges with their ground state (34 atoms, 24 k-points, further k-points of its own for the field's response): 5.6 min on 16 vCPUs (Intel Xeon)."]}}